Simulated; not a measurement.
{"formula": "LaCo2Sn2", "space_group": "C2/m", "property": "Bader charges", "method": {"name": "r²SCAN, with Bader's analysis of the density", "program": "our DFT code", "known_error": "In our tests on over 100 crystals, our DFT code's and VASP's mean charges of an element differed by 0.01 e in the median, and by about 0.3 e at most, in perchlorates, where our DFT code's match a calculation with all the electrons."}, "notes": ["Sites are numbered by element in the order of the structure's list, and are given only where an element's atoms differ by 0.05 e or more.", "A Bader charge is not an oxidation state: in a salt it's usually smaller, and in an alloy it also counts how the atoms share the space.", "Our own script averages the atoms' charges, and gives any maximum of the density on a bond between two like atoms of a non-metal or metalloid to those atoms.", "Electrons between the atoms, as in an electride, count as an atom's unless the density has a maximum there.", "The values leave out spin–orbit coupling.", "The remaining notes are on the crystal's structure and ground state.", "r²SCAN puts the magnetic metals Cr, Fe and Co too low in energy beside many of their compounds, so one that has been made can seem unstable, most of all where that element is among its competing phases.", "r²SCAN can give a metal moments that are too large, or that the real one lacks, and can choose the wrong order."], "caution": "The crystal's structure or ground state is in some doubt; see the notes after the results.", "structure": {"cell": {"a": 6.33, "b": 6.301, "c": 10.582, "beta": 91.7}, "sites": [["La", "4i", 0.2404, 0, 0.2481], ["Co", "4g", 0, 0.22, 0], ["Co", "4i", 0.2586, 0, 0.6298], ["Sn", "4h", 0, 0.2482, 0.5], ["Sn", "4i", 0.2665, 0, 0.8743]], "relaxed_in": "r²SCAN", "starting_structure": "a calculated one from the Alexandria database"}, "values": {"mean_charges_e": {"La": 1.53, "Co": -0.37, "Sn": -0.39}, "charges_of_unlike_sites_e": {"Co1": -0.26, "Co2": -0.48, "Sn1": -0.27, "Sn2": -0.51}, "mean_basin_volumes_Å3": {"La": 22.8, "Co": 16.9, "Sn": 24.4}}, "ground_state": {"method": "r²SCAN", "program": "our DFT code", "energy_above_hull_meV_per_atom": 136, "magnetic_order": "antiferromagnetic"}, "notes_on_the_results": {"notes": ["The remaining notes are on the crystal's structure and ground state.", "The crystal's relaxation began in space group P2_1/m with 10 atoms in the primitive cell, and didn't keep that symmetry.", "Another structure of this formula, one built by analogy with a form of LaCo₂Ge₂, in space group I4/mmm, lies 6 meV per atom below the crystal."]}, "run_times": {"this_property": ["Our DFT code, r²SCAN single point with Bader charges (20 atoms, 240 k-points, spin-polarised): 2.0 min on 16 vCPUs (AMD EPYC)."]}}